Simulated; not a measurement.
{"formula": "KLiI2Br6", "space_group": "P1", "property": "orbital make-up of the electronic states", "method": {"name": "r²SCAN+rVV10, with Löwdin's projections of the states", "program": "our DFT code", "known_error": "In our tests on 61 crystals, our DFT code and VASP agreed within 0.05 eV on a centre and 1 point on a share nine times in ten, but another choice of orbitals often changes a share by 10 to 60% of itself, and typically moves a centre by 0.1 eV, or by 0.3 for an early metal's d and 0.7 for a metal's p."}, "notes": ["Our DFT code projects the states on free atoms' orbitals, made orthogonal by Löwdin's method, and our own script averages over energy, so counts and shares are approximate.", "A shell's centre is the mean energy of the middle 80% of its filled states, over all its element's atoms, and its marks are the means around their 10% and 90% points. Its count includes its share of the bonds, so a formally empty shell has one too.", "Energies are from the Fermi level, and states are counted down to −17 eV. A shell may have gaps between its marks, so its centre is a mean and needn't be a level. Weight in a distant band can pull a mark far out, and the centre too.", "Densities of states are of both spins, and are converged to about 5%, except beside narrow peaks and in dips. Those at the Fermi level are averaged over about 0.1 eV, so beside a steep edge they take in its tail.", "The empty d shell of K isn't projected on, though those of Ca, Sr and Ba are. So the other atoms' figures take in part of that weight, and can read up to about a fifth higher than they would beside one of those three.", "The rest of the states lies in shells that aren't named, such as most elements' outer s, or in no orbital, as between the atoms. Most metals' empty p shells aren't projected on, so their neighbours' counts and shares take in part of that weight.", "These states are calculated without spin–orbit coupling, which would split Br 4p and I 5p."], "caution": "The crystal's structure or ground state is in some doubt; see the notes after the results.", "values": {"filled_shells": {"K 3p": {"electrons_per_atom": 6.0, "centre_eV": -13.37, "lower_mark_eV": -13.4, "upper_mark_eV": -13.3}, "I 5p": {"electrons_per_atom": 4.5, "centre_eV": -3.55, "lower_mark_eV": -6.2, "upper_mark_eV": -1.1}, "Br 4p": {"electrons_per_atom": 5.4, "centre_eV": -2.6, "lower_mark_eV": -4.8, "upper_mark_eV": -1.5}}, "states_at_the_fermi_level_per_eV_per_atom": 0.1, "mean_states_per_eV_per_atom_in_ranges_from_the_fermi_level": {"−1.5 to 0 eV": 0.36, "−0.3 to 0 eV": 0.1, "0 to 0.3 eV": 0.11, "0 to 1.5 eV": 0.31}, "shares_at_the_fermi_level_percent": {"Br 4p": 50, "I 5p": 46, "the rest": 3}, "states_at_the_fermi_level_per_eV_per_atom_of_its_element": {"I 5p": 0.24, "Br 4p": 0.085}}, "structure": {"cell": {"a": 6.062, "b": 7.977, "c": 8.194, "alpha": 67.47, "beta": 80.54, "gamma": 67.26}, "sites": [["K", "1a", 0, 0, 0], ["Li", "1a", 0.5711, 0.4496, 0.4647], ["I", "1a", 0.3402, 0.2148, 0.2614], ["I", "1a", 0.6559, 0.7925, 0.7207], ["Br", "1a", 0.1611, 0.7848, 0.7136], ["Br", "1a", 0.1829, 0.562, 0.2991], ["Br", "1a", 0.5236, 0.8627, 0.2282], ["Br", "1a", 0.4779, 0.1463, 0.7468], ["Br", "1a", 0.818, 0.4372, 0.7002], ["Br", "1a", 0.8274, 0.2362, 0.2745]], "relaxed_in": "r²SCAN+rVV10", "starting_structure": "a calculated one from the Alexandria database"}, "ground_state": {"method": "r²SCAN+rVV10", "program": "our DFT code", "energy_above_hull_meV_per_atom": 74, "magnetic_order": "none"}, "notes_on_the_results": {"notes": ["Within 1.5 eV of the Fermi level the density of states, per eV and atom and averaged over about 0.1 eV, is highest (1.70) at +1.45 eV. Within 1.5 eV of the Fermi level it is lowest (0.099) at −0.35 eV.", "The remaining notes are on the crystal's structure and ground state.", "The crystal's relaxation moved far from the starting structure.", "In our runs, under 1% of the halogen-rich crystals that began from a measured structure were metals without moments. So the real crystal may distort, split its valences or take moments, and have a gap, though HSE06 seldom opened one in such a metal's own structure."]}, "run_times": {"this_property": ["Our DFT code, r²SCAN+rVV10 single point with density of states (10 atoms, 175 k-points, 1,080-point k-mesh for the density of states): 1.8 min on 16 vCPUs (Intel Xeon)."]}}